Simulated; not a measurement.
{"formula": "BaZn2(SeO3)2Cl2", "space_group": "R-3m", "property": "orbital make-up of the electronic states", "method": {"name": "r²SCAN, with Löwdin's projections of the states", "program": "our DFT code", "known_error": "In our tests on 61 crystals, our DFT code and VASP agreed within 0.05 eV on a centre and 1 point on a share nine times in ten, but another choice of orbitals often changes a share by 10 to 60% of itself, and typically moves a centre by 0.1 eV, or by 0.3 for an early metal's d and 0.7 for a metal's p."}, "notes": ["Our DFT code projects the states on free atoms' orbitals, made orthogonal by Löwdin's method, and our own script averages over energy, so counts and shares are approximate.", "A shell's centre is the mean energy of the middle 80% of its filled states, over all its element's atoms, and its marks are the means around their 10% and 90% points. Its count includes its share of the bonds, so a formally empty shell has one too.", "What a shell has below the lowest energy that is counted, as in the 2s bands of N, O and F, is left out, so its count can be short.", "In our tests against measurement (in arXiv:1505.05245 and arXiv:2007.11150), r²SCAN put the d states of Zn and Cd 1.6 to 3.2 eV too high.", "Energies are from the valence-band top, and states are counted down to −12 eV, or −17 for Ba 5p and Zn 3d. A shell may have gaps between its marks, so its centre is a mean and needn't be a level. Weight in a distant band can pull a mark far out, and the centre too.", "The shares of the highest filled and the lowest empty state are means over any states that are degenerate with them. Those within 0.3 eV can differ, since a flatter band nearby can outweigh that state.", "The rest of the states lies in shells that aren't named, such as most elements' outer s, or in no orbital, as between the atoms. Most metals' empty p shells aren't projected on, so their neighbours' counts and shares take in part of that weight.", "The empty d shell of Ba is projected on for the shares, and not for the counts.", "The d shell of Ba is wide enough to take in part of the neighbours' states, so its weight in the filled states can be too high.", "These states are calculated without spin–orbit coupling, which would split Ba 5p and Se 4p.", "The remaining notes are on the crystal's structure and ground state.", "The gap in r²SCAN is typically 20 to 30% too narrow, by our tests."], "structure": {"cell": {"a": 5.512, "c": 24.672}, "sites": [["Ba", "3a", 0, 0, 0], ["Zn", "6c", 0, 0, 0.2327], ["Se", "6c", 0, 0, 0.4261], ["Cl", "6c", 0, 0, 0.1416], ["O", "18h", 0.1568, 0.8432, 0.3929]], "relaxed_in": "r²SCAN", "starting_structure": "a calculated one from the Open Quantum Materials Database"}, "values": {"filled_shells": {"Ba 5p": {"electrons_per_atom": 6.0, "centre_eV": -11.13, "lower_mark_eV": -11.3, "upper_mark_eV": -10.6}, "Zn 3d": {"electrons_per_atom": 9.9, "centre_eV": -4.57, "lower_mark_eV": -5.7, "upper_mark_eV": -2.5}, "Se 4p": {"electrons_per_atom": 2.1, "centre_eV": -4.85, "lower_mark_eV": -6.2, "upper_mark_eV": -1.1}, "Cl 3p": {"electrons_per_atom": 5.7, "centre_eV": -1.74, "lower_mark_eV": -4.1, "upper_mark_eV": -0.6}, "O 2p": {"electrons_per_atom": 5.0, "centre_eV": -2.74, "lower_mark_eV": -6.3, "upper_mark_eV": -0.7}}, "shares_within_0.3_eV_of_the_valence_band_top_percent": {"O 2p": 61, "Se 4p": 12, "Cl 3p": 11, "Zn 3d": 2, "Ba 5d": 1, "the rest": 12}, "shares_within_0.3_eV_of_the_conduction_band_bottom_percent": {"Se 4p": 38, "O 2p": 18, "Ba 5d": 10, "Cl 3p": 2, "the rest": 32}, "shares_of_the_highest_filled_state_percent": {"O 2p": 69, "Se 4p": 11, "Cl 3p": 4, "Zn 3d": 4, "the rest": 12}, "shares_of_the_lowest_empty_state_percent": {"Se 4p": 39, "O 2p": 17, "Ba 5d": 14, "Cl 3p": 2, "the rest": 28}}, "ground_state": {"method": "r²SCAN", "program": "our DFT code", "energy_above_hull_meV_per_atom": 0, "magnetic_order": "none"}, "notes_on_the_results": {"notes": ["The highest energy at which Ba 5p holds most of the states is −11.01 eV, with no empty range between that and the next filled states."]}, "run_times": {"this_property": ["Our DFT code, r²SCAN single point with density of states, 2 runs (13 atoms, 6×6×6 k-mesh, 12×12×12 k-mesh for the density of states): 29 to 30 s each on 16 vCPUs (Intel Xeon).", "Of these, the runs added for the analysis of the shells (methods run: r²SCAN) used 8.0 vCPU-minutes.", "Of these, the runs added for the analysis of the band edges (methods run: r²SCAN) used 7.7 vCPU-minutes.", "A calculation may also rest on runs that weren't added for it."]}}